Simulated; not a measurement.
{"formula": "C4H6AgN3", "space_group": "I-42d", "property": "surface energy and band edges", "of": {"face": "(1 0 0)", "termination": "2 H, with NH2 (out of C2NH2) at 0.33 Å, 2 C at 0.76 Å, 2 C (out of C2NH2) at 1.20 Å and 2 H at 1.60 Å beneath it as cut"}, "method": {"name": "r²SCAN+rVV10 on a slab, with HSE06 for the band edges that are marked so", "program": "dft", "known_error": "In our tests on ten faces, ionisation energies were on average 0.4 eV off in HSE06 and 0.8 in r²SCAN, and up to 1.1 and 1.7 too low (MgO), and seven faces' affinities 0.3 and 0.4 eV off on average, and up to 0.9 and 1.2; the surface energy is untested."}, "notes": ["The band edges are the crystal's own, and leave out the face's states in the gap.", "The cut isn't flat, but goes round some atoms.", "The cut breaks 2.7 Ag–N (2.38 Å) bonds per nm², for the two new faces together.", "The slab is bare and stoichiometric. A learned potential (PET-OMat) chose its cut and starting positions, from which r²SCAN+rVV10 relaxed it, with its middle held. A reconstruction may have been missed.", "The remaining notes are on the crystal's structure and ground state.", "The gap in r²SCAN+rVV10 is typically 20 to 30% too narrow, by our tests."], "caution": "The crystal's structure or ground state is in some doubt; see the notes after the results.", "values": {"surface_energy_J_per_m2": 0.19, "ionisation_energy_eV": 5.62, "electron_affinity_eV": 2.49, "ionisation_energy_hse06_eV": 6.39, "electron_affinity_hse06_eV": 2.12, "gap_at_face_eV": 2.68, "filled_surface_states_above_valence_top_eV": 0.45, "tensile_surface_stress_averaged_over_directions_N_per_m": 0.1, "outer_atoms_move_out_from_slab_middle_A": {"H": -0.33}}, "structure": {"cell": {"a": 14.864, "c": 4.901}, "sites": [["Ag", "8d", 0.1836, 0.25, 0.125], ["C", "16e", 0.0027, 0.639, 0.5018], ["C", "16e", 0.0325, 0.7025, 0.2869], ["N", "8d", 0.0233, 0.25, 0.125], ["N", "16e", 0.1183, 0.7194, 0.2301], ["H", "16e", 0.0483, 0.17, 0.6186], ["H", "16e", 0.0278, 0.0789, 0.8372], ["H", "16e", 0.0597, 0.619, 0.6281]], "relaxed_in": "r²SCAN+rVV10", "starting_structure": "a measured one from the Crystallography Open Database", "slab": {"atoms": 168, "thickness_A": 22.3, "surface_cell": {"a": 4.9, "b": 14.86, "gamma": 90.0}}}, "ground_state": {"method": "r²SCAN+rVV10", "program": "dft", "energy_above_hull_meV_per_atom": 179, "magnetic_order": "none"}, "notes_on_the_results": {"notes": ["The remaining notes are on the crystal's structure and ground state.", "Its volume ends 7% smaller than in the measured structure from which it began.", "Learned potentials relaxed some other structures of this formula and put them higher, and DFT didn't calculate them, so one may still be lower."]}, "run_times": {"this_property": ["The learned potential PET-OMat, first guess at the structure, which DFT may not use (56 atoms): 11 s on 4 vCPUs (Intel Xeon).", "The learned potential PET-OMat, screening and relaxations of candidate slabs, 5 runs: from 11 s (at most 128 atoms) to 8.8 min (at most 200 atoms, 3 faces) on 16 vCPUs (AMD EPYC), summing to 28 min.", "r²SCAN+rVV10 relaxation in a fixed cell, 6 runs (cell with vacuum): from 48 s (112 atoms, 8 k-points, 11 steps) to 5.0 min (280 atoms, 4 k-points, 19 steps) on 16 vCPUs, summing to 13 min.", "r²SCAN+rVV10 single point, 12 runs: from 15 s (56 atoms, 24 k-points) to 5.1 min (280 atoms, 4 k-points, cell with vacuum) on 16 vCPUs, summing to 11 min.", "r²SCAN+rVV10 single point with band energies, 4 runs: from 12 s (56 atoms, 24 k-points, bands at 1 k-point) to 2.4 min (280 atoms, 4 k-points, bands at 14 k-points, cell with vacuum) on 16 vCPUs, summing to 5.3 min.", "HSE06 single point, 3 runs: from 26 s (56 atoms, 24 k-points) to 89 s (112 atoms, 6 k-points, cell with vacuum) on 16 vCPUs, summing to 3.2 min.", "Together these used 16 vCPU-hours.", "These runs were for 3 cuts of its faces together."]}}